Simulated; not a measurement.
{"formula": "Rh2CoSn", "space_group": "I4/mmm", "property": "surface energy and work function", "of": {"face": "(1 0 1)", "terminations": ["Sn, with Rh at 0.89 Å beneath it as cut", "Rh, with Co at 0.89 Å beneath it as cut"]}, "method": {"name": "r²SCAN on a slab", "program": "dft", "known_error": "In our r²SCAN tests on four faces of Fe and Ni, work functions were 0.25 to 1.0 eV too low, and Fe's mean surface energy matched measurement; other magnets' are untested."}, "notes": ["The slab was started in the crystal's magnetic order, and no other was tried at the face.", "The surface stress is rough: in our test on one face of a metal, it went from 0.8 to 1.9 N/m with the mesh and the thickness.", "The moments are sizes, for each element's outermost atoms, however deep those lie. Each is within a sphere whose radius is about 0.4 of its atom's shortest bond, so a change in that bond at the face changes the value by that alone.", "The cut breaks 24.2 Rh–Sn (2.67 Å), 12.1 Co–Sn (3.03 Å), 12.1 Rh–Co (2.67 Å) and 12.1 Rh–Rh (3.03 Å) bonds per nm², for the two new faces together.", "The slab's two sides differ, so its energy and stress are their means, and any pair of numbers is in the order of the terminations.", "The slab is bare and stoichiometric. A learned potential (PET-OMat) chose its cut and starting positions, from which r²SCAN relaxed it, with its middle held. A reconstruction may have been missed, and no other thickness was tried.", "The values leave out spin–orbit coupling.", "The remaining notes are on the crystal's structure and ground state.", "r²SCAN puts the magnetic metals Cr, Fe and Co too low in energy beside many of their compounds, so one that has been made can seem unstable, most of all where that element is among its competing phases.", "r²SCAN can give a metal moments that are too large, or that the real one lacks, and can choose the wrong order."], "values": {"mean_surface_energy_J_per_m2": 1.96, "work_function_eV": [4.47, 4.61], "mean_tensile_surface_stress_averaged_over_directions_N_per_m": 3.3, "outer_atoms_move_out_from_slab_middle_A": [{"Sn": -0.05}, {"Rh": -0.22}], "moment_within_spheres_of_topmost_atoms_μB": [{"Rh": 0.16, "Co": 2.06}, {"Rh": 0.77, "Co": 2.35}], "their_moment_within_spheres_in_the_crystal_μB": [{"Rh": 0.39, "Co": 2.13}, {"Rh": 0.39, "Co": 2.13}]}, "structure": {"cell": {"a": 4.29, "c": 6.389}, "sites": [["Rh", "4d", 0, 0.5, 0.25], ["Co", "2a", 0, 0, 0], ["Sn", "2b", 0, 0, 0.5]], "relaxed_in": "r²SCAN", "starting_structure": "a calculated one from the Materials Project", "slab": {"atoms": 16, "thickness_A": 14.2, "surface_cell": {"a": 4.29, "b": 4.41, "gamma": 119.1}}}, "ground_state": {"method": "r²SCAN", "program": "dft", "energy_above_hull_meV_per_atom": 15, "magnetic_order": "ferromagnetic"}, "notes_on_the_results": {"notes": ["Another cut of this face gives 1.81 J/m².", "Another cut of this face gives 1.94 J/m²."]}, "run_times": {"this_property": ["The learned potential PET-OMat, first guess at the structure, which DFT may not use (4 atoms): 11 s on 4 vCPUs (AMD EPYC).", "The learned potential PET-OMat, screening and relaxations of candidate slabs, 3 runs (at most 96 atoms): from 21 s (1 face) to 2.7 min (14 faces) on 16 vCPUs, summing to 3.7 min.", "r²SCAN relaxation in a fixed cell, 6 runs (spin-polarised, cell with vacuum): from 34 s (16 atoms, 81 k-points, 5 steps) to 5.6 min (32 atoms, 45 k-points, 5 steps) on 16 vCPUs (AMD EPYC), summing to 15 min.", "r²SCAN single point, 8 runs (spin-polarised): from 40 s (8 atoms, 1,701 k-points) to 5.6 min (32 atoms, 104 k-points, cell with vacuum) on 16 vCPUs (AMD EPYC), summing to 20 min.", "r²SCAN single point, 3 runs (4 atoms, spin-polarised): from 87 s (3,549 k-points) to 2.6 min (3,510 k-points) on 4 vCPUs (AMD EPYC), summing to 5.6 min.", "Together these used 11 vCPU-hours.", "These runs were for 6 cuts of its faces together."]}}